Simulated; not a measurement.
{"formula": "CrPd3H", "space_group": "Pm-3m", "property": "relaxed structure and formation energy", "method": {"name": "r²SCAN", "program": "dft", "known_error": "On magnetic metals in our tests, it missed measured formation enthalpies by 0.08 eV per atom and volumes by 2% on average. Its competing phases and elements may have used any of our builds. Put on one zero, their energies agreed within 0.13 meV per atom in nine of ten, but about one magnetic run in fifty ended in another state."}, "notes": ["A learned potential took the relaxation's first steps, and DFT finished it. No distortion of lower symmetry was looked for, except any that an order of spins or orbitals brings, so the crystal may be unstable against one.", "The hull is built from a list of measured and predicted phases of these elements, in the same method. Most of those were relaxed by a learned potential and then loosely by DFT, which in a few left the potential's cell as it was.", "In our tests the cohesive energies of 22 transition metals missed by 0.4 eV per atom on average, and a compound carries its elements' errors in proportion.", "The states at the Fermi level are averaged over about 0.1 eV.", "The formation energy leaves out zero-point energy, which matters with so much hydrogen.", "Our list of phases has no other structure of this formula, so none was compared.", "r²SCAN can give a metal moments that are too large, or that the real one lacks, and can choose the wrong order."], "values": {"formation_energy_eV_per_atom": -0.147, "energy_above_hull_meV_per_atom": 0, "cohesive_energy_eV_per_atom": 3.77, "band_gap_eV": 0.0, "states_at_fermi_level_per_eV_per_atom": 0.58, "unenhanced_sommerfeld_coefficient_mJ_per_K2_per_mol_of_atoms": 1.37, "density_g_per_cm3": 9.96, "volume_Å3_per_atom": 12.41, "magnetic_order": "antiferromagnetic", "kind_of_order_is_decided_in_this_method": true, "net_moment_μB_per_formula_unit": 0.0, "dimensions_of_bonding": 3, "is_polar": false, "nearest_neighbours_Å": {"Pd–H": 1.98, "Cr–Pd": 2.8}, "neighbours": {"Cr": "12 Pd at 2.80 Å [cuboctahedron]", "Pd": "2 H at 1.98 Å (180° apart), 4 Cr at 2.80 Å and 8 Pd at 2.80 Å", "H": "6 Pd at 1.98 Å [HPd₆ octahedron]"}, "shortest_distances_of_other_pairs_Å": {"Cr–Cr": 3.96}, "lowest_mixture_of_other_formulas": [{"formula": "Cr2Pd6H", "space_group": "Fm-3m", "share_of_atoms": 0.6, "formation_energy_eV_per_atom": -0.155, "structure_is_by_analogy": true}, {"formula": "PdH", "space_group": "F-43m", "share_of_atoms": 0.267, "formation_energy_eV_per_atom": -0.11, "structure_is_from": "OQMD"}, {"formula": "CrPd", "space_group": "P4/mmm", "share_of_atoms": 0.133, "formation_energy_eV_per_atom": -0.149, "structure_is_by_analogy": true}], "energy_above_that_mixture_meV_per_atom": -5}, "structure": {"cell": {"a": 3.959}, "sites": [["Cr", "1a", 0, 0, 0], ["Pd", "3c", 0, 0.5, 0.5], ["H", "1b", 0.5, 0.5, 0.5]], "relaxed_in": "r²SCAN", "before_relaxation": {"source": "a calculated one from the Alexandria database", "space_group": "Pm-3m", "cell": {"a": 3.978}, "sites": [["Cr", "1a", 0, 0, 0], ["Pd", "3c", 0, 0.5, 0.5], ["H", "1b", 0.5, 0.5, 0.5]]}}, "notes_on_the_results": {"notes": ["The formation energy is relative to antiferromagnetic bcc Cr, fcc Pd (ferromagnetic in r²SCAN, unlike the real metal; the moments lower that metal by about 10 meV per Pd atom) and H₂ molecules.", "The PdH in the mixture lies 51 meV per atom below a measured form, which is in space group Fm-3m (COD 1539199).", "The relaxed crystal is itself among the listed phases, one from Alexandria."]}, "run_times": {"relaxation_and_ground_state": ["The learned potential PET-OMat, first guess at the structure, which DFT may not use (5 atoms): 5 s on 4 vCPUs (Intel Xeon).", "r²SCAN single point, 8 runs (spin-polarised): from 4 s (5 atoms, 128 k-points) to 20 s (10 atoms, 432 k-points, light settings) on 4 vCPUs (Intel Xeon), summing to 82 s.", "r²SCAN relaxation (5 atoms, 686 k-points, spin-polarised, 5 steps): 14 s on 4 vCPUs (Intel Xeon).", "r²SCAN single point with band energies (10 atoms, 9×9×9 k-mesh, bands at 72 k-points, spin-polarised): 11 s on 16 vCPUs (Intel Xeon).", "Together these used 9.7 vCPU-minutes."]}}